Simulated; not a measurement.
{"formula": "Sc4PdGa", "space_group": "Cm", "property": "orbital make-up of the electronic states", "method": {"name": "r²SCAN, with Löwdin's projections of the states", "program": "our DFT code", "known_error": "In our tests on 61 crystals, our DFT code and VASP agreed within 0.05 eV on a centre and 1 point on a share nine times in ten, but another choice of orbitals often changes a share by 10 to 60% of itself, and typically moves a centre by 0.1 eV, or by 0.3 for an early metal's d and 0.7 for a metal's p."}, "notes": ["Our DFT code projects the states on free atoms' orbitals, made orthogonal by Löwdin's method, and our own script averages over energy, so counts and shares are approximate.", "A shell's centre is the mean energy of the middle 80% of its filled states, over all its element's atoms, and its marks are the means around their 10% and 90% points. Its count includes its share of the bonds, so a formally empty shell has one too.", "Energies are from the Fermi level, and states are counted down to −12 eV, or −17 for Sc 3d, Ga 4s and Ga 4p. A shell may have gaps between its marks, so its centre is a mean and needn't be a level. Weight in a distant band can pull a mark far out, and the centre too.", "Densities of states are of both spins, and are converged to about 5%, except beside narrow peaks and in dips. Those at the Fermi level are averaged over about 0.1 eV, so beside a steep edge they take in its tail.", "The rest of the states lies in shells that aren't named, such as most elements' outer s, or in no orbital, as between the atoms. Most metals' empty p shells aren't projected on, so their neighbours' counts and shares take in part of that weight.", "The d shell of Sc is wide enough to take in part of the neighbours' states, so its weight in the filled states and at the Fermi level can be too high.", "The remaining notes are on the crystal's structure and ground state.", "r²SCAN can give a metal moments that are too large, or that the real one lacks, and can choose the wrong order."], "structure": {"cell": {"a": 11.234, "b": 3.391, "c": 7.921, "beta": 122.67}, "sites": [["Sc", "2a", 0, 0, 0], ["Sc", "2a", 0.1805, 0, 0.7281], ["Sc", "2a", 0.4174, 0, 0.2841], ["Sc", "2a", 0.7295, 0, 0.408], ["Pd", "2a", 0.7081, 0, 0.0236], ["Ga", "2a", 0.4482, 0, 0.6734]], "relaxed_in": "r²SCAN", "starting_structure": "a calculated one from the Alexandria database"}, "values": {"filled_shells": {"Sc 3d": {"electrons_per_atom": 1.8, "centre_eV": -1.28, "lower_mark_eV": -3.9, "upper_mark_eV": -0.2}, "Pd 4d": {"electrons_per_atom": 9.2, "centre_eV": -3.74, "lower_mark_eV": -4.2, "upper_mark_eV": -2.9}, "Ga 4s": {"electrons_per_atom": 1.3, "centre_eV": -6.35, "lower_mark_eV": -7.7, "upper_mark_eV": -2.7}, "Ga 4p": {"electrons_per_atom": 2.8, "centre_eV": -2.03, "lower_mark_eV": -4.5, "upper_mark_eV": -0.5}}, "states_at_the_fermi_level_per_eV_per_atom": 0.7, "mean_states_per_eV_per_atom_in_ranges_from_the_fermi_level": {"−1.5 to 0 eV": 0.83, "−0.3 to 0 eV": 0.93, "0 to 0.3 eV": 0.55, "0 to 1.5 eV": 1.08}, "shares_at_the_fermi_level_percent": {"Sc 3d": 72, "Ga 4p": 10, "Pd 4d": 3, "the rest": 15}, "states_at_the_fermi_level_per_eV_per_atom_of_its_element": {"Sc 3d": 0.76, "Pd 4d": 0.11, "Ga 4s": 0.016, "Ga 4p": 0.4}}, "ground_state": {"method": "r²SCAN", "program": "our DFT code", "energy_above_hull_meV_per_atom": 77, "magnetic_order": "ferromagnetic"}, "notes_on_the_results": {"notes": ["Within 1.5 eV of the Fermi level the density of states, per eV and atom and averaged over about 0.1 eV, is highest (1.37) at +1.30 eV. Within 1.5 eV of the Fermi level it is lowest (0.51) at +0.15 eV."]}, "run_times": {"this_property": ["Our DFT code, r²SCAN single point with density of states (6 atoms, 11×11×11 k-mesh, 21×21×21 k-mesh for the density of states, spin-polarised): 14 min on 16 vCPUs (Intel Xeon)."]}}